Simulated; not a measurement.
{"material": "ZnO with Cd on 8.33% of the cation sites, as a (0001) film at 0% biaxial strain", "wanted": "its permittivity, stiffness and piezoelectric constants", "series": ["ZnO with 4 X on cation sites, in a cell of 48 formula units, as a film at 0% strain: the element X changes", "ZnO with n Cd on cation sites, in a cell of 48 formula units, as a film at 0% strain: the number n changes", "ZnO with 4 Cd on cation sites, in a cell of 48 formula units, as a film: the strain changes"], "method": "Plane-wave PAW DFT in our DFT code, at 0 K, in a neutral periodic cell of 48 formula units, Zn44Cd4O48, with a smooth cutoff centred at 570 eV (510 in HSE06). Structures were searched with the learned potential PET-MAD, and relaxed on the forces of r²SCAN+rVV10. The cations are in one fixed quasi-random arrangement. The film is a bulk cell with no surfaces, whose plane is held at this strain from the same composition's stress-free wurtzite phase (positive is tensile). Its height is free. Values in r²SCAN, PBEsol and LDA are each relaxed again in that functional, on its own lattice. Gaps are between the last filled and the first empty level on four k-points that include Γ, after a search for lower electronic states, and HSE06's are on the r²SCAN+rVV10 structures. Optical permittivities and Born charges are by perturbation theory, on k-points that our DFT code refines. The ions' harmonic response, the stiffness and the Berry phases are by finite differences on a shifted 2×2×2 k-mesh.", "definitions": "Permittivities are relative and at fixed strain, stiffnesses are at fixed field, and piezoelectric constants are the proper ones. All are those of one domain, with no part from moving walls, hopping defects or a change of phase. Axis 3 is c, from a cation to the anion that it bonds along c, and the tensors are averaged about it. d33f = e33/C33 and e31f = e31 − e33·C13/C33 are a clamped film's, kt² = e33²/(e33² + ε₀·ε33·C33), and the sound speed is the longitudinal one at open circuit. Stiffnesses are the slopes of the stress in the strained state, and C13 is that of σ3. The effective polar frequency is that at which one vibration with all the Born charges' strength would give the ions' part of the permittivity. The shifts are means along axis 3, for a field or a strain along it, and linearity is tested only there. Coordinations are Hoppe's effective ones.", "known_errors": ["Mean errors of r²SCAN+rVV10 against measurements at room temperature, with marks that were set beforehand: undoped wurtzites' stiffness, 5% on 15 values (mark 10%); undoped wurtzites' piezoelectric constants, 17% on 6 values (mark 20%); undoped wurtzites' static permittivity, 8% on 5 values (mark 15%); d33 in wurtzite alloys other than AlScN, 57% on 4 values (mark 30%), which misses; their gain in d33, 37% on 6 changes with doping (mark 50%); wurtzites' optical permittivity, 12% on 11 values (mark 10%) and 37% on 5 changes with doping (mark 50%), which misses.", "For ZnO and its alloys alone, the sizes were off by these amounts: static permittivity +12 to +18% (2 values); constants e +9 to +43% (3 values); constants d +71 to +122% (2 values); stiffness −19 to +14% (5 values); optical permittivity +13 to +20% (7 values).", "Most alloys' measured values are films' or resonators', and laboratories differ by up to about half, so that error may not all be the method's. Strained films, GaN's piezoelectric constants and hosts other than AlN, GaN and ZnO weren't checked against measurements.", "Against denser k-meshes, in three alloys, the semilocal permittivities, stiffnesses and e33 moved by 0.2% at most, and the shears' e by under 2%.", "In 8 polar cells VASP, along our DFT code's patterns of shifts, differed on average by 12.6% in the ions' part of ε33, 1.2% in e33 and 0.3% in C33.", "In 12 nitride alloys, the standard deviation between two or three quasi-random arrangements was 0 to 8% in e33, 1 to 12% in d33f and 0 to 5% in ε33."], "doubts": ["Some of these results are doubtful; see the notes after them."], "phases": {"wurtzite": {"static_permittivity_33": {"r²SCAN+rVV10": 9.87, "r²SCAN": 9.99, "PBEsol": 11.4, "LDA": 10.62}, "static_permittivity_11": {"r²SCAN+rVV10": 9.04, "r²SCAN": 9.11, "PBEsol": 10.59, "LDA": 9.91}, "optical_permittivity_33": {"r²SCAN+rVV10": 4.64, "r²SCAN": 4.58, "PBEsol": 5.68, "LDA": 5.45}, "optical_permittivity_11": {"r²SCAN+rVV10": 4.59, "r²SCAN": 4.52, "PBEsol": 5.68, "LDA": 5.44}, "e33_C_per_m2": {"r²SCAN+rVV10": 1.37, "r²SCAN": 1.3, "PBEsol": 1.28, "LDA": 1.35}, "e31_C_per_m2": {"r²SCAN+rVV10": -0.68, "r²SCAN": -0.64, "PBEsol": -0.65, "LDA": -0.69}, "e15_C_per_m2": {"r²SCAN+rVV10": -0.54, "r²SCAN": -0.5, "PBEsol": -0.5, "LDA": -0.54}, "d33f_pm_per_V": {"r²SCAN+rVV10": 6.55, "r²SCAN": 6.28, "PBEsol": 6.27, "LDA": 6.02}, "e31f_C_per_m2": {"r²SCAN+rVV10": -1.44, "r²SCAN": -1.34, "PBEsol": -1.33, "LDA": -1.43}, "thickness_coupling_kt2_percent": {"r²SCAN+rVV10": 9.3, "r²SCAN": 8.5, "PBEsol": 7.4, "LDA": 8.0}, "C33_GPa": {"r²SCAN+rVV10": 209, "r²SCAN": 208, "PBEsol": 204, "LDA": 225}, "C11_GPa": {"r²SCAN+rVV10": 202, "r²SCAN": 201, "PBEsol": 194, "LDA": 212}, "C12_GPa": {"r²SCAN+rVV10": 131, "r²SCAN": 126, "PBEsol": 121, "LDA": 136}, "C13_GPa": {"r²SCAN+rVV10": 117, "r²SCAN": 111, "PBEsol": 108, "LDA": 122}, "C44_GPa": {"r²SCAN+rVV10": 34, "r²SCAN": 36, "PBEsol": 34, "LDA": 35}, "sound_speed_along_c_km_per_s": {"r²SCAN+rVV10": 6.25, "r²SCAN": 6.23, "PBEsol": 6.13, "LDA": 6.34}, "gap_eV": {"r²SCAN+rVV10": 1.04, "r²SCAN": 1.09, "PBEsol": 0.56, "LDA": 0.64, "HSE06": 2.35}, "lattice_constants_A": {"r²SCAN+rVV10": [3.257, 5.233], "r²SCAN": [3.267, 5.25], "PBEsol": [3.259, 5.252], "LDA": [3.218, 5.19]}, "what_explains_them_in_r²SCAN+rVV10": {"c_over_a": 1.607, "mean_u": 0.3804, "least_and_most_buckling_of_a_column_A": [0.53, 0.66], "volume_per_cation_site_A3": 24.03, "density_g_per_cm3": 5.894, "by_element": {"Zn": {"coordination": 4.0, "bond_A": 1.969, "bader_charge_e": 1.29, "born_charge_11_33_e": [2.1, 2.15], "shift_against_O_pm_per_MV_per_cm": 0.31, "shift_against_O_pm_per_percent_of_strain": 1.32}, "Cd": {"coordination": 4.0, "bond_A": 2.166, "bader_charge_e": 1.21, "born_charge_11_33_e": [2.2, 2.25], "shift_against_O_pm_per_MV_per_cm": 0.42, "shift_against_O_pm_per_percent_of_strain": 2.55}, "O": {"coordination": 3.9, "bond_A": 1.978, "bader_charge_e": -1.28, "born_charge_11_33_e": [-2.11, -2.16]}}, "mean_stress_in_the_plane_GPa": 0.0, "effective_polar_frequency_11_33_per_cm": [398, 375], "ions'_part_of_the_permittivity_33": {"linear": 5.23, "between fields of ±1 MV/cm": 5.24}, "with_the_ions_clamped": {"e33_C_per_m2": -0.68, "C33_GPa": 302}, "ions'_part_of_e33_C_per_m2": {"linear": 2.05, "between strains of ±0.5%": 2.05}}}}, "changes": {"from": "ZnO with Cd on 8.33% of the cation sites, stress-free", "the wurtzite phase's static permittivity along c": {"r²SCAN+rVV10": 0.01, "r²SCAN": 0.0, "PBEsol": 0.0, "LDA": 0.0, "methods_agree_on_the_sign": "too close to tell"}, "the wurtzite phase's e33, in C/m²": {"r²SCAN+rVV10": 0.0, "r²SCAN": 0.0, "PBEsol": 0.0, "LDA": 0.0, "methods_agree_on_the_sign": "too close to tell"}, "the wurtzite phase's d33 with its plane clamped, in pm/V": {"r²SCAN+rVV10": 0.0, "r²SCAN": 0.0, "PBEsol": 0.0, "LDA": 0.0, "methods_agree_on_the_sign": "too close to tell"}, "the wurtzite phase's thickness coupling kt², in %": {"r²SCAN+rVV10": 0.0, "r²SCAN": 0.0, "PBEsol": 0.0, "LDA": 0.0, "methods_agree_on_the_sign": "too close to tell"}, "the wurtzite phase's C33, in GPa": {"r²SCAN+rVV10": 0, "r²SCAN": 0, "PBEsol": 0, "LDA": 0, "methods_agree_on_the_sign": "too close to tell"}}, "r²SCAN+rVV10_structure_of_the_wurtzite_phase": {"cell_A": [[9.77, 0.0, 0.0], [0.0, 11.281, 0.0], [0.0, 0.0, 10.466]], "fractional_positions": {"Zn": "0.9989 0.0020 0.9999; 0.1653 0.2497 0.9987; 0.0017 0.1673 0.2515; 0.1624 0.4161 0.2455; 0.9956 0.0002 0.5005; 0.1619 0.2510 0.5019; 0.9998 0.1671 0.7494; 0.1616 0.4162 0.7555; 0.9981 0.5009 0.9999; 0.1643 0.7495 0.9997; 0.0019 0.6663 0.2509; 0.1631 0.9157 0.2444; 0.9950 0.4996 0.5013; 0.1609 0.7511 0.5002; 0.0007 0.6651 0.7489; 0.1618 0.9160 0.7551; 0.3325 0.9997 0.0009; 0.5009 0.2463 0.0035; 0.3300 0.1692 0.2465; 0.5021 0.4113 0.2460; 0.5053 0.2459 0.4953; 0.3305 0.1644 0.7537; 0.3306 0.5019 0.0068; 0.4988 0.7510 0.9941; 0.3304 0.6716 0.2474; 0.5004 0.9204 0.2452; 0.5025 0.7527 0.5063; 0.3291 0.6726 0.7534; 0.5021 0.9176 0.7539; 0.6683 0.0006 0.9997; 0.8336 0.2492 0.0002; 0.6695 0.1650 0.2496; 0.8370 0.4118 0.2501; 0.6723 0.9986 0.5002; 0.8337 0.2487 0.4999; 0.6692 0.1618 0.7497; 0.8376 0.4142 0.7512; 0.6697 0.4994 0.9995; 0.8363 0.7521 0.9959; 0.8368 0.9204 0.2496; 0.6747 0.4983 0.5019; 0.8364 0.7513 0.5041; 0.6699 0.6698 0.7505; 0.8356 0.9177 0.7504", "Cd": "0.3324 0.9998 0.4978; 0.5000 0.4130 0.7521; 0.3324 0.5012 0.4909; 0.6668 0.6687 0.2503", "O": "0.0005 0.0040 0.1877; 0.1645 0.2508 0.1868; 0.9990 0.1650 0.4407; 0.1485 0.4107 0.4324; 0.0003 0.0016 0.6897; 0.1670 0.2507 0.6917; 0.9997 0.1673 0.9379; 0.1660 0.4173 0.9446; 0.9976 0.5014 0.1883; 0.1641 0.7498 0.1873; 0.9978 0.6643 0.4402; 0.1495 0.9116 0.4319; 0.9998 0.4996 0.6899; 0.1635 0.7527 0.6893; 0.0003 0.6656 0.9374; 0.1650 0.9167 0.9438; 0.3306 0.0018 0.1917; 0.5012 0.2445 0.1915; 0.3309 0.1828 0.4338; 0.5180 0.4101 0.4359; 0.3311 0.9966 0.7061; 0.4997 0.2317 0.6832; 0.3329 0.1671 0.9426; 0.4980 0.4159 0.9601; 0.3335 0.5009 0.1987; 0.4867 0.7584 0.1805; 0.3336 0.6865 0.4352; 0.5163 0.9117 0.4327; 0.3179 0.5083 0.6985; 0.4995 0.7506 0.6958; 0.3313 0.6665 0.9421; 0.5008 0.9191 0.9423; 0.6692 0.9999 0.1880; 0.8353 0.2469 0.1888; 0.6712 0.1628 0.4384; 0.8348 0.4129 0.4385; 0.6683 0.9964 0.6894; 0.8327 0.2488 0.6896; 0.6672 0.1669 0.9388; 0.8345 0.4149 0.9394; 0.6703 0.4864 0.1863; 0.8487 0.7587 0.1830; 0.6684 0.6663 0.4580; 0.8345 0.9142 0.4384; 0.6815 0.5060 0.6897; 0.8367 0.7523 0.6930; 0.6679 0.6668 0.9418; 0.8340 0.9187 0.9385"}}, "notes_on_the_results": {"doubts": ["In PBEsol the wurtzite phase's gap is under 0.6 eV, where a functional's error in the gap can weigh heavily on the responses."]}, "run_times": ["one phase's search with PET-MAD, and its r²SCAN+rVV10 relaxations in our DFT code, 2 runs (96 atoms): 58 to 135 s each on 8 vCPUs (AMD EPYC).", "one phase's r²SCAN+rVV10 relaxations in our DFT code as a clamped film, with starts and steps from PET-MAD (96 atoms): 84 s on 8 vCPUs (Intel Xeon).", "r²SCAN+rVV10 relaxations and responses to fields and strains, for 1 phase, in our DFT code (96 atoms): 113 s on one H100.", "the phases relaxed again in r²SCAN, in our DFT code, with steps from PET-MAD (96 atoms): 87 s on 8 vCPUs (Intel Xeon).", "r²SCAN relaxations and responses to fields and strains, for 1 phase, in our DFT code (96 atoms): 80 s on one H100.", "the phases relaxed again in PBEsol, in our DFT code, with steps from PET-MAD (96 atoms): 51 s on 8 vCPUs (AMD EPYC).", "PBEsol relaxations and responses to fields and strains, for 1 phase, in our DFT code (96 atoms): 1,837 s on 16 vCPUs (Intel Xeon).", "the phases relaxed again in LDA, in our DFT code, with steps from PET-MAD (96 atoms): 71 s on 8 vCPUs (Intel Xeon).", "LDA relaxations and responses to fields and strains, for 1 phase, in our DFT code (96 atoms): 63 s on one H100.", "HSE06 single points in our DFT code, with a search for lower electronic states (96 atoms): 12 s on one H100."]}